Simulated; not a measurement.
{"formula": "BaCu9Si4", "space_group": "I4/mcm", "property": "Bader charges", "method": {"name": "r²SCAN, with Bader's analysis of the density", "program": "our DFT code", "known_error": "In our tests on over 100 crystals, our DFT code's and VASP's mean charges of an element differed by 0.01 e in the median, and by about 0.3 e at most, in perchlorates, where our DFT code's match a calculation with all the electrons."}, "notes": ["Sites are numbered by element in the order of the structure's list, and are given only where an element's atoms differ by 0.05 e or more.", "A Bader charge is not an oxidation state: in a salt it's usually smaller, and in an alloy it also counts how the atoms share the space.", "Our own script averages the atoms' charges, and gives any maximum of the density on a bond between two like atoms of a non-metal or metalloid to those atoms.", "Electrons between the atoms, as in an electride, count as an atom's unless the density has a maximum there."], "structure": {"cell": {"a": 8.157, "c": 11.643}, "sites": [["Ba", "4a", 0, 0, 0.25], ["Cu", "4d", 0, 0.5, 0], ["Cu", "16k", 0.0641, 0.2056, 0], ["Cu", "16l", 0.1215, 0.6215, 0.3184], ["Si", "16l", 0.1754, 0.6754, 0.1146]], "relaxed_in": "r²SCAN", "starting_structure": "a measured one from the Crystallography Open Database"}, "values": {"mean_charges_e": {"Ba": 1.22, "Cu": -0.09, "Si": -0.1}, "charges_of_unlike_sites_e": {"Cu1": -0.2, "Cu2": -0.09, "Cu3": -0.06}, "mean_basin_volumes_Å3": {"Ba": 22.4, "Cu": 12.3, "Si": 15.0}}, "ground_state": {"method": "r²SCAN", "program": "our DFT code", "energy_above_hull_meV_per_atom": 0, "magnetic_order": "none"}, "run_times": {"this_property": ["Our DFT code, r²SCAN single point with Bader charges (28 atoms, 6×6×6 k-mesh): 33 s on 16 vCPUs (AMD EPYC)."]}}